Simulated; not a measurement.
{"formula": "SrAg3Au", "space_group": "Cmcm", "property": "electric field gradients and quadrupole couplings", "method": {"name": "r²SCAN", "program": "dft", "known_error": "These runs use's own PAW data, which differ from the ground state's."}, "notes": ["The gradients are for atoms at rest. Vzz is the tensor's principal value of largest size. A coupling is the size of eQVzz/h, for the isotope's tabulated quadrupole moment Q (Stone, IAEA, INDC(NDS)-0833, 2021). A site's number counts its element's sites in the structure's order.", "Spin–orbit coupling is left out, which can move the gradients at and beside Au. In our tests it moved some heavy elements' by next to nothing, and Bi's in Bi₂Se₃ by over half."], "caution": "Some of these results are doubtful; see the notes after them.", "values": {"sites": {"Sr": {"Vzz_1e21_V_per_m2": 3.37, "asymmetry": 0.0, "isotope": "87Sr", "quadrupole_coupling_size_MHz": 24.8, "highest_NQR_line_MHz": 4.14}, "Ag1": {"Vzz_1e21_V_per_m2": -11.5, "asymmetry": 0.09}, "Ag2": {"Vzz_1e21_V_per_m2": 3.36, "asymmetry": 0.1}, "Au": {"Vzz_1e21_V_per_m2": -26.6, "asymmetry": 0.0, "Vzz_axis": "along b (towards a neighbouring Ag)", "isotope": "197Au", "quadrupole_coupling_size_MHz": 352, "highest_NQR_line_MHz": 176}}}, "structure": {"cell": {"a": 6.028, "b": 12.649, "c": 5.994}, "sites": [["Sr", "4c", 0, 0.2468, 0.25], ["Ag", "4c", 0, 0.863, 0.25], ["Ag", "8e", 0.2571, 0, 0], ["Au", "4c", 0, 0.6497, 0.25]], "relaxed_in": "r²SCAN", "starting_structure": "a calculated one from the Alexandria database"}, "ground_state": {"method": "r²SCAN", "program": "dft", "energy_above_hull_meV_per_atom": 61, "magnetic_order": "none"}, "notes_on_the_results": {"notes": ["By Löwdin's projections in the DFT code, Au's d orbitals hold 9.75 electrons, and dxy + dx²−y² − (dxz + dyz)/2 − dz² is +0.01, with z along the axis of Vzz. These counts move charge from anions to cations, so they compare only between sites with like neighbours, and to about 0.03 electron. A positive imbalance makes Vzz more positive, but uneven p orbitals, which aren't counted, often outweigh it.", "The gradient at Au is less sure than the known error says. Those of linear gold(I) were 11 to 38% too small, and those of square-planar gold(III) up to 1.9 mm/s off, most of all where the measured one is near zero.", "At Sr, Ag1 and Ag2, a coarser mesh of k-points may change the gradient by up to a quarter, or by 0.04 × 10²¹ V/m² where it is small."]}, "run_times": {"this_property": ["r²SCAN single point with electric field gradients (10 atoms, 1,800 k-points): 26 s on 16 vCPUs (Intel Xeon).", "r²SCAN single point with electric field gradients on a coarser k-mesh as a check (10 atoms, 864 k-points): 2.1 min on 4 vCPUs (Intel Xeon).", "r²SCAN single point (10 atoms, 420 k-points): 67 s on 4 vCPUs (Intel Xeon).", "Together these used 20 vCPU-minutes."]}}